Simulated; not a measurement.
{"formula": "Ca2Ni3AlP4", "space_group": "P-4m2", "property": "plasma frequency and Fermi velocity", "method": {"name": "r²SCAN", "program": "The DFT code and BoltzTraP2 26.3.1", "known_error": "In our tests on 28 metals, its plasma frequencies missed the measured ones by 13% in the median and were mostly too high, most of all in the magnets Fe and FeSn, at 1.7 and 2.6 times the measured."}, "notes": ["BoltzTraP2 interpolated the bands from 2142 irreducible k-points. The sums over the Fermi surface are at 300 K, without spin–orbit coupling. The plasma frequency is Drude's, unscreened. All electrons are taken to have one mean free path λ, which isn't calculated. Correlations that make electrons heavier are left out."], "structure": {"cell": {"a": 3.948, "c": 9.62}, "sites": [["Ca", "2g", 0, 0.5, 0.2662], ["Ni", "1a", 0, 0, 0], ["Ni", "2g", 0, 0.5, 0.6135], ["Al", "1b", 0.5, 0.5, 0], ["P", "1c", 0.5, 0.5, 0.5], ["P", "1d", 0, 0, 0.5], ["P", "2g", 0, 0.5, 0.8539]], "relaxed_in": "r²SCAN", "starting_structure": "a calculated one from the Alexandria database"}, "values": {"plasma_frequency_eV": 3.1, "rms_fermi_velocity_1e5_m_per_s": 4.52, "resistivity_times_mean_free_path_1e-16_ohm_m2": 25.5, "lowest_plasma_frequency_eV": 1.92, "highest_plasma_frequency_eV": 3.55, "resistivity_times_mean_free_path_along_best_axis_1e-16_ohm_m2": 20.5, "resistivity_times_mean_free_path_along_worst_axis_1e-16_ohm_m2": 50.4}, "ground_state": {"method": "r²SCAN", "program": "dft", "energy_above_hull_meV_per_atom": 104, "magnetic_order": "none"}, "notes_on_the_results": {"notes": ["The plasma frequency is 3.55 eV in the ab plane and 1.92 along c, with a root mean square of 3.10. On their own k-mesh, these sums have 0.27 states per eV and atom at the Fermi level.", "The resistivity times λ is 20.5 × 10⁻¹⁶ Ω m² in the ab plane and 50.4 along c, with a harmonic mean of 25.5."]}, "run_times": {"this_property": ["r²SCAN single point with band energies (10 atoms, 294 k-points, bands at 60 k-points): 16 s on 4 vCPUs (Intel Xeon).", "r²SCAN single point with band energies, 9 runs (10 atoms, 294 k-points): from 12 s (bands at 320 k-points) to 35 s (bands at 1,071 k-points) on 16 vCPUs (Intel Xeon), summing to 2.9 min.", "BoltzTraP2, band interpolation and Boltzmann transport, 5 runs (10 atoms, 5 bands): from 2 s (60 irreducible k-points) to 32 s (2,142 irreducible k-points) on 4 vCPUs (AMD EPYC), summing to 47 s.", "Together these used 51 vCPU-minutes."]}}